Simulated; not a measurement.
{"film": "Ir", "face": "Ir(111)", "precursor": "Ir(EtCp)(chd)", "co_reactants": ["HCHO"], "abbreviations": {"EtCpH": "1-ethylcyclopentadiene, C7H10", "EtCp": "ethylcyclopentadienyl, C7H9", "chd": "1,3-cyclohexadiene, C6H8", "C6H6": "benzene, C6H6"}, "about": "A calculated cycle of thermal atomic layer deposition (ALD), in growth on one face of the film itself, so it says nothing of nucleation on another material. Its values are calculated, and use a measurement only where they say so. The precursor and the process may never have been tried, and volatility wasn't calculated. * marks an adsorbed species, (g) a gas and (s) a solid. Formulas show which atoms are joined, and no multiple bonds.", "caveat": "In rev-vdW-DF2's tests of this slab with Cl, CO and an adatom, a finer k-mesh than the energies' moved an energy of adsorption by up to 0.02 eV (1.0%), a wider cell (where the site was the same) by 0.05 eV (2.3%), and more held layers by 0.06 eV (2.9%), where the percentages are of those energies' mean size.", "series": ["Thermal ALD on Ir(111) with HCHO, in which the metal's precursor changes", "Thermal ALD on Ir(111) from Ir(EtCp)(chd), in which the co-reactant changes", "Thermal ALD from Ir(EtCp)(chd) and HCHO, in which the film or its face changes"], "conditions": "Ir(EtCp)(chd) at 10 Pa for 2 s, then HCHO at 100 Pa for 10 s, each followed by 5 s in vacuum.", "method": {"slab": "The slab was cut from the crystal at rev-vdW-DF2's lattice (a = 3.859 Å), and is 11.1 Å thick, with its lowest 67% of atoms held.", "dft": "Plane-wave PAW DFT in our DFT code. Each adsorbed fragment and each step was calculated alone on a slab about 11 to 14 Å wide. Learned potentials proposed poses and paths, and rev-vdW-DF2 gave the structures and the adsorbates' harmonic vibrations. r²SCAN+rVV10, optB88-vdW and RPBE are single points on those. optB88-vdW is close kin to rev-vdW-DF2, so their agreement shows little. RPBE has no dispersion, and can leave a molecule unbound on those structures, which acts as a false barrier to its landing, so its kinetics means little for bulky precursors.", "network": "The steps were listed by rule: the loss of each ligand, the scissions of small fragments, chosen transfers of H and of ligands, and the ways to volatile products. A step outside that list may be faster. A metal complex or silane that any of our cycles doses is taken only in the pose in which it lands, even where a step makes it on the face. Some have a form that is lower by 0.2 to about 2 eV, so such a step can be far too slow. A larger ligand breaks down only by the one or two routes that a rough search with the learned potential PET-MAD found easiest, and takes H in one order. That choice matters: for one Ru precursor, adding other cycles' carbon fragments cut the growth 7 to 600 times, and the precursor's own deposition thousands of times.", "rates": "Harmonic transition-state theory, on the adsorbates' own modes less a saddle's lowest, with those under 50 cm⁻¹ raised to that, and ideal gases with their full entropy. There's no tunnelling, and equivalent paths count once. Diffusion and a molecule's landing in its adsorbed state are assumed to have no barrier. An atom joins or leaves a solid, with no barrier, as a bare adatom. On a flat face a lone one usually lies well above the solid, so the last ligand may leave more easily at a real step or island. A metal atom can also do so with one of the face's O, as at a kink, and in a further run with one halogen. Either can give etching, which may or may not be real. Where DFT's layers of a compound film's own elements, or of Al or Zn, gather into islands, atoms also pass straight between those and the solids, which can speed etching as well as growth, though a step's values are a lone adatom's. Other atoms first have to leave theirs.", "simulation": "Our own mean-field rate equations, with 15 sites a nm² and nothing fitted to measurements, ran from the clean face for up to 100 cycles. Residues can go on building up for thousands, so even a growth that isn't marked as still changing may later fall, or stop. By-products never return, one with a metal, Si or B but no C or H leaves no faster than its vapour pressure in that functional allows (where it isn't also a reactant, and the calculated solids and 100 Pa of O2 can make it up; RPBE's is often many powers of ten above the others', and can give false etching), and the face keeps its structure. In a cycle, residues stay on top and block the face, and a solid that their chemical potentials favour is only noted. The precursor was also run by itself, on the steps that all its cycles on this face share, and once more with its metal's carbides, nitrides, oxides and phosphides free to grow and one atomic layer of the film within reach. Any carbon of its own can also become graphite, with no barrier, in a third such run, and in no other. In those three its own O, and its N except on a nitride, are crowded as its other fragments are. No other solid has a surface of its own, so the model can miss the growth of an oxide that ends a real window. The cycles ended sooner only where they repeated exactly, or were very slow to integrate. Any others are marked as still changing if their deposit varied by over 5% plus 0.005 atoms a nm² in the last 30, unless they swing. A swing's mean can depend on the time steps. Bare foreign adatoms that are under 1e-20 a site name no solid, unless the face also holds islands of them, or bare carbon chains.", "crowding": "A fragment's binding weakens as in DFT's layers of it, or of one with the same two or more atoms other than H, and steeply beyond the densest, which a small cell can make too sharp for a large ligand. Any other, and NH3, is raised by the layer's spreading pressure times its van der Waals footprint, and if it's volatile by at most its binding. Any attraction in DFT's layers is left out, unless single atoms gather into islands. A gas with a calculated vapour pressure counts as volatile above 1e-4 Pa, a sharp switch that can itself start or stop the growth. Only this cycle's own layers lend their curves, so another cycle on this face may crowd the same fragment differently. A molecule that may lie on top of the layer takes almost no room, so one that evaporates slowly can pile up past a layer. A metal complex's saddle is raised as its reactants are, and any other by the mean of its two sides. There are no hydrogen bonds between unlike species, so NH3 and H2O are hindered too much. In 5678 of our rev-vdW-DF2 calculations of a fragment or a saddle in a layer of another, made after this rule was chosen, the mean rise was 0.52 eV, and 0.80 eV by this rule, whose mean error was 0.50 eV (77% of the rises' mean size). 40% of those layers were of O, CO, Cl or F, and 75% on pure metals. A full layer can jam, since a step's products need their whole size in it, which can give a false lack of growth. Growth can be very sensitive to those sizes: making one residue 7% smaller cut one cycle's a hundredfold, and giving fragments that differ only in H their own sizes, in place of one, moved some onsets by over 200 K, in several functionals alike. The model also assumes that H crowds only H, that bare metal atoms crowd only each other, that a co-reactant's own O, N, halogen, Si, B, Al or Zn species crowd only each other (but for O beside a halide or oxide precursor), and that all the rest crowd each other. In DFT's layers those groups do crowd each other. The assumption stands in for a real layer's defects and for reactions on top of it, so the groups' amounts can add up to more than a real face holds. One further run has a single group. Where a layer was calculated in two cells, and its lone fragment binds more strongly in the wider one than in the narrower, that gain is left out, as is any smaller repulsion."}, "checks_against_measurements": ["This model missed our pass mark against published processes (70% of each outcome right, and temperatures within 50 K, better than guessing their median and 75% in order). So did an earlier version, whose cases guided its changes. It ran at its own doses, on flat faces, and is fitted to no case, but wasn't built blind to any. Growth counted, self-limited or not, at any temperature that the paper tried, unless one foreign solid stayed favoured. The figures are rev-vdW-DF2's. Its new cases are too few for a pass. Of 6 processes that grew the metal, it grew it in 3, but all of those are just old cases with one more dose. In 6 that grew an oxide or a nitride, it grew no metal, but nothing else either. For 7 precursors, its temperatures of decomposition were a mean 219 K from the published ones (42% of the absolute temperature; +162 K with its sign), or 120 K (23%; +40 K) if their carbon can become graphite, against 85 K for guessing their median. Many of the published ones are only upper bounds, and one is disputed. On the old cases, which are no test of the changes, it grew the metal in 19 of the 24 that did (RPBE in 4, and rev-vdW-DF2 in 2 if every adsorbate crowds every other), and wrongly in 3 of the 11 that didn't. It was off by 78 K (16%; +58 K) in 18 lowest reported temperatures of growth, against 47 K for guessing, and by 267 K (50%; +255 K) in 8 of decomposition, or 126 K (24%; +37 K) with graphite, against 86 K. Temperatures outside 50 to 650 °C count as those ends, and without graphite 9 of the 15 precursors didn't decompose below 650 °C. Most of the processes that grew the metal burn the ligands of Ru, Rh or Ir, and none confirms the model's growth from a chloride, or of a silicide or an aluminide.", "Against the tabulated enthalpies of 26 whole reactions of 12 precursors (halides, carbonyls and RuO₄), for each molecule of precursor, the mean absolute error was 1.57 eV (47% of the mean size) in rev-vdW-DF2, 1.59 (47%) in r²SCAN+rVV10, 1.94 (57%) in optB88-vdW and 1.76 (52%) in RPBE. Every one was too far uphill in every method, so the methods' spread doesn't show this error. VASP repeated three of them in all but RPBE, and was a further 0.05 to 0.36 eV uphill (2% to 13% of the error). In rev-vdW-DF2, 93 differences between them of over 0.3 eV (5.1 on average) were 15% off, and 95% had the right sign. So rev-vdW-DF2 missed our pass mark (0.5 eV and 15%). For 3 that burn two precursors' ligands, the mean absolute error was 5.53 eV (8.9% of the mean size) in rev-vdW-DF2, 4.46 (7.1%) in r²SCAN+rVV10, 5.67 (9.1%) in optB88-vdW and 4.88 (7.8%) in RPBE. So rev-vdW-DF2 missed our pass mark (the same).", "Against 15 barriers of small molecules on Ru, Rh, Ir and NiAl, derived from measurements (three are those of functionals that match molecular beams, one of them RPBE), the mean absolute error was 0.41 eV (46% of the mean size) in rev-vdW-DF2, 0.50 (55%) in r²SCAN+rVV10, 0.35 (39%) in optB88-vdW and 0.16 (18%) in RPBE. On average rev-vdW-DF2 put the 7 from the gas 0.56 eV (77%) too low, the 5 splittings on the surface 0.29 eV (31%) too low and the 3 recombinations 0.28 eV (22%) too high. In rev-vdW-DF2, 29 differences between them of over 0.2 eV (0.87 on average) were 58% off, and 86% had the right sign. So rev-vdW-DF2 missed our pass mark (0.2 eV and 25%, with differences under 50% off and 85% right in sign). RPBE met it. Trends between faces are barely tested. No measured case had a halogen, a precursor or a large ligand, or was on Mo or a silicide.", "Against 9 binding energies of H, O and small molecules on Ru, Rh and Ir, derived from measurements, the mean absolute error was 0.33 eV (29% of the mean size) in rev-vdW-DF2, 0.49 (43%) in r²SCAN+rVV10, 0.33 (29%) in optB88-vdW and 0.29 (25%) in RPBE. In rev-vdW-DF2, all of them were too strong. RPBE's error is mostly that of NH₃ and two alkanes, which it binds too weakly or not at all. In rev-vdW-DF2, 7 differences between them of over 0.2 eV (0.61 on average) were 25% off, and 100% had the right sign. So rev-vdW-DF2 missed our pass mark (0.2 eV and 25%, with differences under 50% off and 85% right in sign). Trends between faces are barely tested. No measured case had a halogen, a precursor or a large ligand, or was on Mo or a compound."], "this_network": {"fragments": 83, "steps": {"with a saddle": 107, "with no saddle on their lowest proposed path": 1, "with an estimated top": 4}, "layers": 12}, "how_steps_are_given": "Each functional's list is the reaction energy and the barrier (electronic, in eV), and log10 of the rate constant per second at 200, 300 and 400 °C. All are for the bare face, and count from reactants that lie apart, so crowding changes them. A rate is the constant times each reactant's coverage, and a landing's is for one site at its dose's pressure. The bonds and the prefactor are rev-vdW-DF2's, and the prefactor goes with the electronic barrier at 300 °C. The lists of fastest steps rank only scissions, chosen transfers and desorption, and not additions or most other reverse steps, which may be faster.", "cycle": {"simulation": "rev-vdW-DF2's at 400 °C", "outcome": "no growth of Ir, with solid C favoured", "route": "A closed route for one unit of film, which doesn't run at any useful rate. It's pieced together from the commonest steps in any of that simulation's cycles, with a preference for taking up a co-reactant and for ordinary by-products.", "net": {"reaction": "Ir(EtCp)(chd)(g) + 3/2 HCHO(g) → Ir(s) + C6H6(g) + 7/2 C2H4(g) + 3/2 CO(g)", "electronic energy, and free energy at 200, 300 and 400 °C with each gas at 1 bar, in eV": {"rev-vdW-DF2": [1.03, -1.97, -2.54, -3.11], "r²SCAN+rVV10": [1.22, -1.78, -2.35, -2.92], "optB88-vdW": [0.74, -2.26, -2.83, -3.4], "RPBE": [0.14, -2.86, -3.43, -4.0]}, "agreement": "The functionals agree on the sign at 300 °C, where they differ by up to 1.08 eV, or 39% of its mean size.", "by_other_methods": {"about": "Enthalpy at 298 K, partly from measurement. The gases and the solid's free atoms are in each method, in Gaussians, with rev-vdW-DF2's vibrations. The atoms condense by their elements' measured enthalpies of sublimation (CRC Handbook, 2000), and a compound forms from its elements in rev-vdW-DF2. It has no spin–orbit coupling, whose lowering of a heavy atom would put deposition further downhill. No rate or simulation uses it. Against the tabulated enthalpies of 12 reductions of gaseous halides and oxides by H₂, the mean absolute error was 0.46 eV (20% of the mean size) in ωB97M-V, 0.55 (23%) in ωB97M(2) and 0.35 (15%) in CCSD(T). So ωB97M-V missed our pass mark (0.5 eV and 15%). On the 26 reactions by which the slabs' methods were checked, the mean absolute error was 0.72 eV (21% of the mean size) in ωB97M-V, 0.85 (25%) in ωB97M(2) and 0.32 (9.4%) in CCSD(T). On the 3 that burn ligands, the mean absolute error was 1.68 eV (2.7% of the mean size) in ωB97M-V, 1.68 (2.7%) in ωB97M(2) and 0.32 (2.1%) in CCSD(T) (on the 1 that gave a value). No scored case had Rh or Ir.", "enthalpy_at_25_°C_eV": {"CCSD(T)": 0.89, "ωB97M-V": 0.72, "ωB97M(2)": 1.6}}}, "doses": [{"dose": "Ir(EtCp)(chd)", "sum": "Ir(EtCp)(chd)(g) + 3 CCHCHC(C)CHC* + 8 CCHCHC* → Ir(s) + C6H6(g) + 12 CHCCHCHC*", "steps": [{"step": "Ir(EtCp)(chd)(g) → Ir(EtCp)(chd)*", "rev-vdW-DF2": [-1.29, 0.0, 3.6, 3.6, 3.5], "r²SCAN+rVV10": [-1.71, 0.0, 3.6, 3.6, 3.5], "optB88-vdW": [-1.39, 0.0, 3.6, 3.6, 3.5], "RPBE": [0.55, 0.55, -7.9, -6.9, -6.1]}, {"step": "Ir(EtCp)(chd)* → Ir(cyclo[CH2CHCHCHCHCH])(EtCp)* + H*", "rev-vdW-DF2": [-2.67, 0.52, 8.6, 9.6, 10.2], "r²SCAN+rVV10": [-2.94, 0.67, 7.0, 8.2, 9.1], "optB88-vdW": [-2.51, 0.51, 8.7, 9.6, 10.2], "RPBE": [-1.53, 0.06, 13.0, 13.1, 13.1], "bonds_at_the_saddle": "C–H 1.61 Å", "log10_prefactor": 14.1}, {"step": "Ir(cyclo[CH2CHCHCHCHCH])(EtCp)* → Ir(EtCp)* + cyclo[CH2CHCHCHCHCH]*", "rev-vdW-DF2": [-0.89, 0.58, 6.9, 7.9, 8.7], "r²SCAN+rVV10": [-1.0, 0.59, 6.8, 7.8, 8.6], "optB88-vdW": [-0.86, 0.59, 6.7, 7.8, 8.6], "RPBE": [-1.2, 0.55, 7.1, 8.1, 8.8], "bonds_at_the_saddle": "Ir–C 2.45 Å", "log10_prefactor": 13.0}, {"step": "Ir(EtCp)* → Ir(cyclo[C(CHCH3)CHCHCHCH])* + H*", "rev-vdW-DF2": [0.16, 0.78, 5.8, 7.0, 7.9], "r²SCAN+rVV10": [0.04, 0.83, 5.3, 6.6, 7.5], "optB88-vdW": [0.23, 0.81, 5.5, 6.8, 7.7], "RPBE": [0.61, 0.95, 4.0, 5.5, 6.6], "bonds_at_the_saddle": "C–H 1.87 Å", "log10_prefactor": 13.9}, {"step": "Ir(cyclo[C(CHCH3)CHCHCHCH])* → Ir* + cyclo[C(CHCH3)CHCHCHCH]*", "rev-vdW-DF2": [-0.03, 0.7, 2.7, 4.2], "r²SCAN+rVV10": [-0.05, 1.29, -0.6, 1.7, 3.3], "optB88-vdW": [0.04, 0.7, 2.7, 4.2], "RPBE": [0.49, 1.71, -5.0, -2.0, 0.2], "bonds_at_the_saddle": "Ir–C 2.68 Å", "log10_prefactor": 13.0}, {"step": "cyclo[C(CHCH3)CHCHCHCH]* → cyclo[C(CHCH2)CHCHCHCH]* + H*", "rev-vdW-DF2": [-0.11, 0.69, 6.5, 7.6, 8.4], "r²SCAN+rVV10": [-0.17, 0.67, 6.8, 7.9, 8.6], "optB88-vdW": [-0.03, 0.81, 5.4, 6.7, 7.6], "RPBE": [0.09, 0.87, 4.6, 6.1, 7.1], "bonds_at_the_saddle": "C–H 1.48 Å", "log10_prefactor": 13.7}, {"step": "cyclo[C(CHCH2)CHCHCHCH]* → cyclo[C(CHCH)CHCHCHCH]* + H*", "rev-vdW-DF2": [0.07, 0.71, 6.8, 8.0, 8.8], "r²SCAN+rVV10": [-0.05, 0.63, 7.7, 8.7, 9.4], "optB88-vdW": [0.15, 0.82, 5.6, 7.0, 7.9], "RPBE": [0.12, 0.77, 6.1, 7.4, 8.3], "bonds_at_the_saddle": "C–H 1.47 Å", "log10_prefactor": 14.2}, {"step": "cyclo[C(CHCH)CHCHCHCH]* → cyclo[C(CHC)CHCHCHCH]* + H*", "rev-vdW-DF2": [0.06, 0.56, 8.6, 9.4, 10.0], "r²SCAN+rVV10": [0.03, 0.53, 8.9, 9.7, 10.3], "optB88-vdW": [0.1, 0.62, 8.0, 8.9, 9.6], "RPBE": [0.09, 0.58, 8.3, 9.2, 9.8], "bonds_at_the_saddle": "C–H 1.54 Å", "log10_prefactor": 14.3}, {"step": "cyclo[C(CHC)CHCHCHCH]* → cyclo[C(CHC)CCHCHCH]* + H*", "rev-vdW-DF2": [0.53, 1.11, 2.8, 4.6, 5.9], "r²SCAN+rVV10": [0.48, 1.11, 2.7, 4.6, 5.9], "optB88-vdW": [0.61, 1.22, 1.5, 3.6, 5.0], "RPBE": [0.58, 1.19, 1.9, 3.9, 5.3], "bonds_at_the_saddle": "C–H 1.56 Å", "log10_prefactor": 14.3}, {"step": "cyclo[CH2CHCHCHCHCH]* → C6H6* + H*", "rev-vdW-DF2": [-0.47, 0.44, 9.3, 9.9, 10.4], "r²SCAN+rVV10": [-0.54, 0.41, 9.6, 10.2, 10.6], "optB88-vdW": [-0.41, 0.54, 8.2, 9.0, 9.6], "RPBE": [-0.35, 0.55, 8.1, 9.0, 9.6], "bonds_at_the_saddle": "C–H 1.50 Å", "log10_prefactor": 13.8}, {"step": "cyclo[C(CHC)CCHCHCH]* → cyclo[C(CHC)CCCHCH]* + H*", "rev-vdW-DF2": [0.47, 1.09, 3.6, 5.5, 6.9], "r²SCAN+rVV10": [0.55, 1.16, 3.0, 5.0, 6.4], "optB88-vdW": [0.32, 1.01, 4.5, 6.3, 7.5], "RPBE": [0.08, 0.84, 6.3, 7.8, 8.8], "bonds_at_the_saddle": "C–H 1.49 Å", "log10_prefactor": 15.2}, {"step": "cyclo[C(CHC)CCCHCH]* → CCHCHC(C)CHC*", "note": "Its top is the highest of several saddles.", "rev-vdW-DF2": [-0.96, 0.18, 11.5, 11.8, 12.0], "r²SCAN+rVV10": [-1.16, 0.16, 11.7, 11.9, 12.1], "optB88-vdW": [-0.8, 0.26, 10.6, 11.0, 11.3], "RPBE": [-0.69, 0.26, 10.6, 11.0, 11.3], "bonds_at_the_saddle": "C–C 1.81 Å", "log10_prefactor": 13.3}, {"step": "CCHCHC(C)CHC* → CCHCHCCHC* + C*", "times": "4", "rev-vdW-DF2": [0.07, 1.46, -2.2, 0.4, 2.3], "r²SCAN+rVV10": [-0.01, 1.42, -1.8, 0.8, 2.6], "optB88-vdW": [0.04, 1.51, -2.7, 0.1, 2.0], "RPBE": [0.05, 1.61, -3.8, -0.9, 1.2], "bonds_at_the_saddle": "C–C 2.71 Å", "log10_prefactor": 13.3}, {"step": "C6H6* → C6H6(g)", "rev-vdW-DF2": [2.29, 2.29, -6.0, -1.8, 1.1], "r²SCAN+rVV10": [2.73, 2.73, -10.8, -5.8, -2.3], "optB88-vdW": [2.04, 2.04, -3.4, 0.3, 2.9], "RPBE": [0.5, 0.5, 13.0, 13.1, 13.1], "log10_prefactor": 18.3}, {"step": "CCHCHCCHC* → CHCCHCHC* + C*", "times": "4", "rev-vdW-DF2": [0.17, 1.29, -0.2, 2.1, 3.8], "r²SCAN+rVV10": [0.1, 1.31, -0.5, 1.9, 3.6], "optB88-vdW": [0.2, 1.27, -0.1, 2.2, 3.9], "RPBE": [0.21, 1.31, -0.4, 1.9, 3.6], "bonds_at_the_saddle": "C–C 2.23 Å", "log10_prefactor": 13.4}, {"step": "C* + H* → CH*", "times": "8", "rev-vdW-DF2": [-0.47, 0.63, 6.5, 7.6, 8.4], "r²SCAN+rVV10": [-0.37, 0.68, 6.0, 7.2, 8.1], "optB88-vdW": [-0.5, 0.66, 6.2, 7.3, 8.2], "RPBE": [-0.54, 0.62, 6.6, 7.7, 8.5], "bonds_at_the_saddle": "C–H 1.53 Å", "log10_prefactor": 13.2}, {"step": "CCHCHC* + CH* → CHCCHCHC*", "times": "8", "note": "Its lowest proposed path had no saddle. Any further barrier is the height of a pose on that path over the lowest one.", "rev-vdW-DF2": [0.46, -1.8, 0.8, 2.7], "r²SCAN+rVV10": [0.66, 1.61, -4.1, -1.0, 1.1], "optB88-vdW": [0.28, 1.27, -0.4, 2.0, 3.6], "RPBE": [0.27, 1.25, -0.3, 2.1, 3.7], "log10_prefactor": 13.1}, {"step": "Ir* → Ir(s)", "reaction_energy_eV": {"rev-vdW-DF2": -1.83, "r²SCAN+rVV10": -1.93, "optB88-vdW": -1.73, "RPBE": -1.72}}]}, {"dose": "HCHO", "sum": "12 CHCCHCHC* + 3/2 HCHO(g) → 3 CCHCHC(C)CHC* + 8 CCHCHC* + 7/2 C2H4(g) + 3/2 CO(g)", "steps": [{"step": "CHCCHCHC* → CCHCHC* + CH*", "times": "9", "note": "Its lowest proposed path had no saddle. Any further barrier is the height of a pose on that path over the lowest one.", "rev-vdW-DF2": [-0.46, 3.3, 4.9, 6.1], "r²SCAN+rVV10": [-0.66, 0.95, 3.2, 4.9, 6.1], "optB88-vdW": [-0.28, 0.99, 2.8, 4.5, 5.8], "RPBE": [-0.27, 0.98, 2.9, 4.6, 5.8], "log10_prefactor": 13.2}, {"step": "HCHO(g) → HCHO*", "times": "3/2", "rev-vdW-DF2": [-1.08, 0.0, 5.2, 5.1, 5.1], "r²SCAN+rVV10": [-1.33, 0.0, 5.2, 5.1, 5.1], "optB88-vdW": [-1.03, 0.0, 5.2, 5.1, 5.1], "RPBE": [-0.27, 0.0, 2.5, 2.3, 2.1]}, {"step": "HCHO* → HCO* + H*", "times": "3/2", "rev-vdW-DF2": [-0.62, 0.18, 11.6, 11.8, 12.0], "r²SCAN+rVV10": [-0.71, 0.21, 11.3, 11.6, 11.8], "optB88-vdW": [-0.61, 0.2, 11.4, 11.7, 11.9], "RPBE": [-0.69, 0.14, 12.0, 12.2, 12.3], "bonds_at_the_saddle": "C–H 1.15 Å", "log10_prefactor": 13.5}, {"step": "HCO* → CO* + H*", "times": "3/2", "rev-vdW-DF2": [-1.07, 0.51, 8.8, 9.6, 10.2], "r²SCAN+rVV10": [-1.16, 0.61, 7.7, 8.8, 9.5], "optB88-vdW": [-1.07, 0.5, 8.9, 9.7, 10.3], "RPBE": [-1.24, 0.36, 10.4, 10.9, 11.3], "bonds_at_the_saddle": "C–H 1.18 Å", "log10_prefactor": 14.1}, {"step": "CO* → CO(g)", "times": "3/2", "rev-vdW-DF2": [2.18, 2.18, -6.5, -2.7, 0.0], "r²SCAN+rVV10": [2.43, 2.43, -9.2, -4.8, -1.8], "optB88-vdW": [2.13, 2.13, -6.0, -2.3, 0.4], "RPBE": [1.8, 1.8, -2.5, 0.7, 2.9], "log10_prefactor": 16.5}, {"step": "CCHCHC* + H* → CHCHCHC*", "rev-vdW-DF2": [0.28, 0.6, 6.7, 7.8, 8.5], "r²SCAN+rVV10": [0.36, 0.63, 6.4, 7.5, 8.3], "optB88-vdW": [0.21, 0.64, 6.3, 7.4, 8.2], "RPBE": [0.22, 0.61, 6.5, 7.7, 8.4], "bonds_at_the_saddle": "C–H 1.46 Å", "log10_prefactor": 13.0}, {"step": "CHCHCHC* → CHCHC* + CH*", "rev-vdW-DF2": [-0.22, 0.89, 4.4, 6.0, 7.1], "r²SCAN+rVV10": [-0.3, 0.92, 4.0, 5.7, 6.8], "optB88-vdW": [-0.18, 3.8, 5.5, 6.7], "RPBE": [-0.19, 0.93, 3.9, 5.6, 6.7], "bonds_at_the_saddle": "C–C 1.95 Å", "log10_prefactor": 13.7}, {"step": "CHCHC* → CHC* + CH*", "rev-vdW-DF2": [0.0, 1.27, 0.6, 2.9, 4.5], "r²SCAN+rVV10": [-0.08, 1.32, 0.2, 2.5, 4.1], "optB88-vdW": [0.05, 1.3, 0.4, 2.7, 4.3], "RPBE": [0.01, 1.29, 0.5, 2.8, 4.4], "bonds_at_the_saddle": "C–C 2.00 Å", "log10_prefactor": 14.1}, {"step": "CH* → C* + H*", "times": "6", "rev-vdW-DF2": [0.47, 1.1, 2.6, 4.5, 5.8], "r²SCAN+rVV10": [0.37, 1.05, 3.2, 4.9, 6.2], "optB88-vdW": [0.5, 1.9, 3.9, 5.3], "RPBE": [0.54, 1.9, 3.9, 5.3], "bonds_at_the_saddle": "C–H 1.53 Å", "log10_prefactor": 14.2}, {"step": "CHCCHCHC* + C* → CCHCHCCHC*", "times": "3", "rev-vdW-DF2": [-0.17, 1.11, 1.1, 3.2, 4.6], "r²SCAN+rVV10": [-0.1, 1.21, 0.0, 2.3, 3.9], "optB88-vdW": [-0.2, 1.07, 1.6, 3.5, 4.9], "RPBE": [-0.21, 1.1, 1.3, 3.3, 4.8], "bonds_at_the_saddle": "C–C 2.23 Å", "log10_prefactor": 13.0}, {"step": "CCHCHCCHC* + C* → CCHCHC(C)CHC*", "times": "3", "rev-vdW-DF2": [-0.07, 1.39, -2.1, 0.5, 2.3], "r²SCAN+rVV10": [0.01, 1.43, -2.6, 0.1, 1.9], "optB88-vdW": [-0.04, 1.46, -2.8, -0.1, 1.8], "RPBE": [-0.05, 1.56, -3.9, -1.1, 1.0], "bonds_at_the_saddle": "C–C 2.71 Å", "log10_prefactor": 12.7}, {"step": "CHC* + H* → CH2C*", "rev-vdW-DF2": [-0.66, 0.78, 5.0, 6.4, 7.3], "r²SCAN+rVV10": [-0.58, 0.89, 3.8, 5.4, 6.5], "optB88-vdW": [-0.72, 0.78, 4.9, 6.3, 7.3], "RPBE": [-0.75, 0.8, 4.7, 6.1, 7.1], "bonds_at_the_saddle": "C–H 1.60 Å", "log10_prefactor": 13.2}, {"step": "CH2C* + H* → CH2CH*", "rev-vdW-DF2": [0.45, 0.62, 6.2, 7.3, 8.1], "r²SCAN+rVV10": [0.6, 0.64, 5.5, 6.8, 7.7], "optB88-vdW": [0.39, 0.65, 6.0, 7.1, 8.0], "RPBE": [0.42, 0.62, 6.3, 7.4, 8.2], "bonds_at_the_saddle": "C–H 1.39 Å", "log10_prefactor": 12.8}, {"step": "2 CH* → C2H2*", "times": "5/2", "rev-vdW-DF2": [0.63, 1.26, -0.6, 1.8, 3.5], "r²SCAN+rVV10": [0.71, 1.31, -1.2, 1.3, 3.0], "optB88-vdW": [0.56, 1.23, -0.3, 2.0, 3.6], "RPBE": [0.58, 1.23, -0.3, 2.0, 3.6], "bonds_at_the_saddle": "C–C 2.33 Å", "log10_prefactor": 12.9}, {"step": "C2H2* + H* → CH2CH*", "times": "5/2", "rev-vdW-DF2": [0.35, 0.67, 5.7, 6.9, 7.8], "r²SCAN+rVV10": [0.48, 0.69, 5.4, 6.7, 7.6], "optB88-vdW": [0.29, 0.71, 5.3, 6.6, 7.5], "RPBE": [0.29, 0.67, 5.7, 6.9, 7.8], "bonds_at_the_saddle": "C–H 1.37 Å", "log10_prefactor": 12.8}, {"step": "CH2CH* + H* → C2H4*", "times": "7/2", "rev-vdW-DF2": [0.17, 0.45, 8.0, 8.8, 9.4], "r²SCAN+rVV10": [0.25, 0.45, 8.0, 8.8, 9.4], "optB88-vdW": [0.08, 0.48, 7.6, 8.5, 9.2], "RPBE": [0.06, 0.45, 8.0, 8.8, 9.4], "bonds_at_the_saddle": "C–H 1.48 Å", "log10_prefactor": 12.7}, {"step": "C2H4* → C2H4(g)", "times": "7/2", "rev-vdW-DF2": [1.39, 1.39, 2.7, 5.1, 6.8], "r²SCAN+rVV10": [1.6, 1.6, 0.4, 3.2, 5.2], "optB88-vdW": [1.35, 1.35, 3.1, 5.5, 7.1], "RPBE": [0.61, 0.61, 11.0, 12.0, 12.7], "log10_prefactor": 17.3}]}]}, "competing_reactions": {"fastest_steps_of_each_reactant_and_ligand": {"Ir(EtCp)(chd)*": [{"step": "Ir(EtCp)(chd)* → Ir(chd)* + (EtCp)*", "note": "Its top is the highest of several saddles.", "rev-vdW-DF2": [-2.9, 0.42, 9.3, 9.9, 10.4], "r²SCAN+rVV10": [-3.12, 0.38, 9.8, 10.3, 10.7], "optB88-vdW": [-2.75, 0.55, 8.0, 8.8, 9.4], "RPBE": [-2.21, 1.06, 2.5, 4.3, 5.6], "bonds_at_the_saddle": "Ir–C 2.13 Å", "log10_prefactor": 13.6}, {"step": "Ir(EtCp)(chd)* → Ir(cyclo[CH2CHCHCHCHCH])(EtCp)* + H*", "values": "as above"}, {"step": "Ir(EtCp)(chd)* → Ir(cyclo[C(CHCH3)CHCHCHCH])(chd)* + H*", "rev-vdW-DF2": [-2.99, 0.61, 8.1, 9.1, 9.9], "r²SCAN+rVV10": [-3.33, 0.62, 7.9, 9.0, 9.8], "optB88-vdW": [-2.77, 0.73, 6.8, 8.0, 9.0], "RPBE": [-1.42, 0.77, 6.4, 7.7, 8.7], "bonds_at_the_saddle": "C–H 1.44 Å", "log10_prefactor": 14.5}, {"step": "Ir(EtCp)(chd)* → Ir(EtCp)(chd)(g)", "rev-vdW-DF2": [1.29, 1.29, 5.0, 7.3, 9.0], "r²SCAN+rVV10": [1.71, 1.71, 0.5, 3.6, 5.8], "optB88-vdW": [1.39, 1.39, 3.9, 6.4, 8.2], "RPBE": [-0.55, 0.0, 13.0, 13.1, 13.1], "log10_prefactor": 18.7}], "HCHO*": [{"step": "HCHO* → HCO* + H*", "values": "as above"}, {"step": "HCHO* → HCHO(g)", "rev-vdW-DF2": [1.08, 1.08, 7.0, 8.8, 10.0], "r²SCAN+rVV10": [1.33, 1.33, 4.3, 6.6, 8.1], "optB88-vdW": [1.03, 1.03, 7.5, 9.2, 10.4], "RPBE": [0.27, 0.27, 13.0, 13.1, 13.1], "log10_prefactor": 18.3}, {"step": "HCHO* → CH2* + O*", "rev-vdW-DF2": [-0.17, 0.98, 3.4, 5.2, 6.4], "r²SCAN+rVV10": [-0.21, 1.03, 2.9, 4.8, 6.1], "optB88-vdW": [-0.15, 0.95, 3.8, 5.5, 6.6], "RPBE": [-0.14, 0.98, 3.5, 5.2, 6.4], "bonds_at_the_saddle": "C–O 2.16 Å", "log10_prefactor": 13.8}], "(EtCp)*": [{"step": "(EtCp)* → cyclo[C(CHCH3)CHCHCHCH]* + H*", "rev-vdW-DF2": [-0.56, 0.42, 9.7, 10.3, 10.8], "r²SCAN+rVV10": [-0.69, 0.35, 10.5, 10.9, 11.3], "optB88-vdW": [-0.5, 0.51, 8.7, 9.5, 10.0], "RPBE": [-0.36, 0.56, 8.2, 9.0, 9.7], "bonds_at_the_saddle": "C–H 1.39 Å", "log10_prefactor": 14.0}], "chd*": [{"step": "chd* → cyclo[CH2CHCHCHCHCH]* + H*", "rev-vdW-DF2": [-0.48, 0.44, 9.2, 9.8, 10.3], "r²SCAN+rVV10": [-0.6, 0.4, 9.6, 10.2, 10.6], "optB88-vdW": [-0.42, 0.53, 8.2, 9.0, 9.6], "RPBE": [-0.35, 0.56, 7.9, 8.8, 9.4], "bonds_at_the_saddle": "C–H 1.48 Å", "log10_prefactor": 13.7}, {"step": "chd* → chd(g)", "rev-vdW-DF2": [2.53, 2.53, -7.9, -3.2, 0.0], "r²SCAN+rVV10": [2.96, 2.96, -12.5, -7.0, -3.3], "optB88-vdW": [2.38, 2.38, -6.3, -1.9, 1.1], "RPBE": [0.81, 0.81, 10.5, 11.9, 12.9], "log10_prefactor": 19.0}]}, "the_precursor_alone": {"about": "One dose and purge of the precursor on the clean face at 400 °C, in rev-vdW-DF2's simulation.", "gases_given_off_less_taken_up_per_nm2": {"H2(g)": 7.2, "C6H6(g)": 0.3}, "left_on_each_nm2": {"CCHCHC(C)CHC*": 1.3, "CCHCHCHC*": 1.1, "CCHCHC*": 0.45, "C*": 0.38}, "one_of_its_routes": "Ir(EtCp)(chd)(g) → Ir(s) + C6H6(g) + CCHCHC(C)CHC* + 4 H2(g)", "steps": [{"step": "Ir(EtCp)(chd)(g) → Ir(EtCp)(chd)*", "values": "as above"}, {"step": "Ir(EtCp)(chd)* → Ir(chd)* + (EtCp)*", "values": "as above"}, {"step": "Ir(chd)* → Ir(cyclo[CH2CHCHCHCHCH])* + H*", "rev-vdW-DF2": [-0.08, 0.57, 8.1, 8.8, 9.4], "r²SCAN+rVV10": [-0.14, 0.59, 7.8, 8.7, 9.2], "optB88-vdW": [-0.04, 0.58, 8.0, 8.8, 9.3], "RPBE": [0.04, 0.87, 4.9, 6.2, 7.2], "bonds_at_the_saddle": "C–H 1.53 Å", "log10_prefactor": 13.9}, {"step": "(EtCp)* → cyclo[C(CHCH3)CHCHCHCH]* + H*", "values": "as above"}, {"step": "Ir(cyclo[CH2CHCHCHCHCH])* → Ir* + cyclo[CH2CHCHCHCHCH]*", "rev-vdW-DF2": [0.1, 0.68, 4.5, 5.6, 6.4], "r²SCAN+rVV10": [0.0, 0.62, 5.2, 6.2, 6.9], "optB88-vdW": [0.19, 0.78, 3.5, 4.8, 5.7], "RPBE": [0.91, 1.55, -4.7, -2.0, -0.1], "bonds_at_the_saddle": "Ir–C 2.31 Å", "log10_prefactor": 11.6}, {"step": "cyclo[C(CHCH3)CHCHCHCH]* → cyclo[C(CHCH2)CHCHCHCH]* + H*", "values": "as above"}, {"step": "cyclo[C(CHCH2)CHCHCHCH]* → cyclo[C(CHCH)CHCHCHCH]* + H*", "values": "as above"}, {"step": "cyclo[C(CHCH)CHCHCHCH]* → cyclo[C(CHC)CHCHCHCH]* + H*", "values": "as above"}, {"step": "cyclo[C(CHC)CHCHCHCH]* → cyclo[C(CHC)CCHCHCH]* + H*", "values": "as above"}, {"step": "cyclo[CH2CHCHCHCHCH]* → C6H6* + H*", "values": "as above"}, {"step": "cyclo[C(CHC)CCHCHCH]* → cyclo[C(CHC)CCCHCH]* + H*", "values": "as above"}, {"step": "cyclo[C(CHC)CCCHCH]* → CCHCHC(C)CHC*", "values": "as above"}, {"step": "C6H6* → C6H6(g)", "values": "as above"}, {"step": "2 H* → H2*", "times": "4", "rev-vdW-DF2": [0.96, 1.01, 4.0, 6.0, 7.3], "r²SCAN+rVV10": [1.18, 1.19, 2.2, 4.4, 6.0], "optB88-vdW": [0.88, 0.95, 4.7, 6.5, 7.8], "RPBE": [0.77, 0.93, 4.9, 6.7, 7.9], "bonds_at_the_saddle": "H–H 0.76 Å", "log10_prefactor": 14.9}, {"step": "H2* → H2(g)", "times": "4", "rev-vdW-DF2": [0.05, 0.05, 11.1, 11.0, 11.0], "r²SCAN+rVV10": [0.06, 0.06, 11.0, 10.9, 10.9], "optB88-vdW": [0.06, 0.06, 11.0, 10.9, 10.9], "RPBE": [-0.02, 0.0, 11.8, 11.6, 11.5], "log10_prefactor": 11.4}, {"step": "Ir* → Ir(s)", "values": "as above"}]}, "by_thermodynamics": {"about": "Each reactant's most favourable overall reaction by itself or with the film, whatever its rate, among the calculated solids and this network's gases, by rev-vdW-DF2's free energy at 300 °C.", "Ir(EtCp)(chd)": {"reaction": "Ir(EtCp)(chd)(g) → Ir(s) + 35/4 C(s) + 17/4 CH4(g)", "electronic energy, and free energy at 200, 300 and 400 °C with each gas at 1 bar, in eV": {"rev-vdW-DF2": [-5.58, -7.75, -8.15, -8.54], "r²SCAN+rVV10": [-5.75, -7.93, -8.33, -8.71], "optB88-vdW": [-5.77, -7.94, -8.34, -8.73], "RPBE": [-4.66, -6.84, -7.24, -7.62]}, "agreement": "The functionals agree on the sign at 300 °C, where they differ by up to 1.10 eV, or 14% of its mean size."}, "HCHO": {"reaction": "HCHO(g) → 1/2 CO2(g) + 1/2 CH4(g)", "electronic energy, and free energy at 200, 300 and 400 °C with each gas at 1 bar, in eV": {"rev-vdW-DF2": [-1.35, -1.21, -1.19], "r²SCAN+rVV10": [-1.45, -1.31, -1.29, -1.28], "optB88-vdW": [-1.33, -1.19, -1.15], "RPBE": [-1.36, -1.22, -1.21, -1.19]}}}, "decomposition_in_the_gas": {"method": "Single points in Gaussian bases in our DFT code, on PBE0-D3(BJ) structures, for the single steps that a search with the learned potential OrbMol-v2 found likeliest. Saddles have transition-state theory's rates, and bonds that break without one a ceiling, from rejoining at every collision. The rates are for 10 Pa of the vapour in 100 Pa of N2, and are forward ones alone, so less is lost where the products rejoin. Surfaces, chains and routes of several steps aren't counted, and can be far faster. Against 5 measured rates of silanes' and aluminium alkyls' eliminations at high pressure, the rates were off by a mean factor of 18.1 in ωB97M-V, 19.8 in PBE0-D3(BJ) and 86.0 in r²SCAN-D4. As free-energy barriers, in ωB97M-V, 8 differences between them of over 0.2 eV (0.68 on average) were 29% off, and 100% had the right sign. So ωB97M-V missed our pass mark (tenfold, with differences under 50% off and 85% right in sign). No transition metal's rate was checked, nor the slowing at low pressure. These rates aren't in the simulation.", "Ir(EtCp)(chd)": {"fastest_at_400_°C": "Ir(EtCp)(chd) → Ir(cyclo[C(CH2)CHCHCHCH])(chd) + CH3", "doubts": ["A cyclic diene can pass its hydrogens to the metal and on to another ligand, or lose them as H2, in several steps, which the total lacks."], "log10 of a ceiling on the calculated channels' forward rate per second at 200, 300 and 400 °C": {"ωB97M-V": [-18.8, -12.1, -7.4], "PBE0-D3(BJ)": [-17.1, -10.7, -6.2], "r²SCAN-D4": [-13.6, -7.8, -3.8], "ωB97M(2)": [-19.1, -12.3, -7.6], "CCSD(T)": [-18.1, -11.6, -7.0]}}, "HCHO": {"fastest_at_400_°C": "HCHO → CO + H2", "log10 of the calculated channels' forward rate per second at 200, 300 and 400 °C": {"ωB97M-V": [-27.2, -20.6, -16.0], "PBE0-D3(BJ)": [-26.6, -20.1, -15.5], "r²SCAN-D4": [-25.1, -18.9, -14.5], "ωB97M(2)": [-28.1, -21.3, -16.5], "CCSD(T)": [-27.1, -20.5, -15.9]}}}}, "simulated_growth": {"about": "Simulated every 25 °C. Growth is the metal's atoms a nm² in the last cycle, and counts from 0.15. It's unlimited, as in chemical vapour deposition, if it's over 30 or if a dose of the precursor by itself still deposits over a quarter as much after 200 to 1,900 s of it, on the shared steps, which lack any traps or routes that this cycle's add. That deposit may then still be changing, by tenfold or more. What one reactant deposits otherwise is named at about that share, and etching is a net loss of the metal. Such rates assume an endless supply of gas. Self-limited growth needn't be saturated, since the cycle may clear the residues that stop a reactant by itself. A window is where growth is self-limited, the metal's share of the deposit is within 9 at.% of the film's, the precursor doesn't go on depositing with its residues, and no foreign solid is named. One is named only if it's favoured at the end of every dose (in unlimited growth, of the precursor's), among the elements and the incomplete set of compounds, nearly all binary, that were calculated. The face also has to hold over one atom a nm² of each of its foreign elements, even if only in whole ligands, so a solid may be favoured within a window too. Of several, the one that gains most for each of its atoms is named, though another may be more stable. All four functionals put every checked deposition from a halide, a carbonyl or RuO4 too far uphill, by about half of its enthalpy's mean size, so a lack of growth, or etching, may be false even where they agree.", "doubt": "The precursor's carbon has no sink in the model's main runs, so any that stays shuts the face, and limits the growth by assumption. A lack of deposition by the precursor alone, or a window's upper end, is therefore no sign that it's stable. In the other limit, if its carbon can also become graphite with no barrier, which may be too easy, the precursor alone first goes on depositing at 350 °C in rev-vdW-DF2. Only bare C atoms and chains become graphite, so any other fragments can jam the face, and delay that by over 100 K.", "rev-vdW-DF2": {"outcomes": {"50 °C": "no growth of Ir", "75 to 650 °C": "no growth of Ir, with solid C favoured"}, "°C": [100, 150, 200, 250, 300, 350, 400], "Ir in a cycle": [0, 0, 0, 0, 0, 0, 0], "Ir from the precursor alone, with no sink for its carbon": [0, 0, 0, 0, 0, 0, 0], "Ir from the precursor alone, if its residues can form solids, and its carbon graphite, with no barrier": [0, 0, 0, 0, 0, 0.45, 3.6], "C left in broken ligands by its first dose": [16, 17, 17, 16, 17, 17, 17], "at_400_°C_where_the_cycles_give_no_growth": {"left_on_each_nm2": {"CCHCHC*": 1.3, "CCHCHCHC*": 1.2, "CCHCHC(C)CHC*": 1.1}}}, "r²SCAN+rVV10": {"outcomes": {"50 °C": "no growth of Ir", "75 to 650 °C": "no growth of Ir, with solid C favoured"}, "°C": [100, 150, 200, 250, 300, 350, 400], "Ir in a cycle": [0, 0, 0, 0, 0, 0, 0], "Ir from the precursor alone, with no sink for its carbon": [0, 0, 0, 0, 0, 0, 0], "Ir from the precursor alone, if its residues can form solids, and its carbon graphite, with no barrier": [0, 0, 0, 0, 0, 0, 2.2], "C left in broken ligands by its first dose": [17, 17, 18, 17, 17, 18, 18], "at_400_°C_where_the_cycles_give_no_growth": {"left_on_each_nm2": {"CCHCHCHC*": 1.3, "CCHCHC*": 0.91}}}, "optB88-vdW": {"outcomes": {"50 °C": "no growth of Ir", "75 to 650 °C": "no growth of Ir, with solid C favoured"}, "°C": [100, 150, 200, 250, 300, 350, 400], "Ir in a cycle": [0.0061, 0, 0, 0, 0, 0, 0], "Ir from the precursor alone, with no sink for its carbon": [0.018, 0, 0, 0, 0, 0, 0], "Ir from the precursor alone, if its residues can form solids, and its carbon graphite, with no barrier": [0.018, 0, 0, 0, 0, 0.87, 4.6], "C left in broken ligands by its first dose": [10, 15, 17, 17, 18, 18, 18], "at_400_°C_where_the_cycles_give_no_growth": {"left_on_each_nm2": {"CCHCHC(C)CHC*": 2.0, "CCHCHCHC*": 1.0, "CCHCHC*": 0.24, "CHCCHCHC*": 0.065}}}, "RPBE": {"outcomes": {"50 °C": "no growth of Ir, with solid C favoured", "75 to 475 °C": "no growth of Ir", "500 to 575 °C": "no growth of Ir, with solid C favoured", "600 to 650 °C": "no growth of Ir"}, "°C": [100, 150, 200, 250, 300, 350, 400], "Ir in a cycle": [0, 0, 0, 0, 0, 0, 0], "Ir from the precursor alone, with no sink for its carbon": [0, 0, 0, 0, 0, 0, 0], "Ir from the precursor alone, if its residues can form solids, and its carbon graphite, with no barrier": [0, 0, 0, 0, 0, 0, 0], "C left in broken ligands by its first dose": [0, 0, 0, 0, 0, 0, 0], "at_400_°C_where_the_cycles_give_no_growth": {"left_on_each_nm2": {"C*": 0.34}, "most_limiting_step": "Ir(EtCp)(chd)* → Ir(cyclo[CH2CHCHCHCHCH])(EtCp)* + H*, in the dose and purge of Ir(EtCp)(chd). Its barrier on the bare face is 0.06 eV. Made ten times faster both ways, it raises the growth a few cycles later from 1e-05 to 1.9e-05, the most of 38 tried that pile up no residue. Over the last 20 of 200 more cycles the mean growth is 1.4e-05 with that haste, and 7.9e-06 without."}}, "rev-vdW-DF2, if every adsorbate crowds every other": {"50 to 75 °C": "no growth of Ir", "100 to 650 °C": "no growth of Ir, with solid C favoured"}}, "one_simulated_cycle": {"about": "Cycle 100 of rev-vdW-DF2's simulation at 400 °C, on each nm². Only the largest amounts are given.", "doses": [{"dose": "Ir(EtCp)(chd)", "gases_given_off_less_taken_up": {}, "left_after_its_purge": {"CCHCHC*": 1.3, "CCHCHCHC*": 1.2, "CCHCHC(C)CHC*": 1.1}}, {"dose": "HCHO", "gases_given_off_less_taken_up": {"HCHO(g)": -170, "CO(g)": 170, "H2(g)": 170}, "left_after_its_purge": {"CCHCHC*": 1.3, "CCHCHCHC*": 1.2, "CCHCHC(C)CHC*": 1.1}}]}, "simulated_window_up_to_400_°C": {"rev-vdW-DF2": "none", "r²SCAN+rVV10": "none", "optB88-vdW": "none", "RPBE": "none", "agreement": "No functional has one.", "rev-vdW-DF2, if every adsorbate crowds every other": "none"}}